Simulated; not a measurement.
{"formula": "CsF", "space_group": "Fm-3m", "property": "the elastic constants, and the bulk, shear and Young's moduli", "method": {"name": "small strains, starting from the crystal as relaxed in PBE", "program": "our DFT code", "run_in": "PBE", "as_run": ["Our DFT code strained the relaxed crystal, in PBE."], "in_general": "The cell is strained slightly along each independent direction, its atoms are relaxed, and the elastic constants are read from the stresses, in the ground state's own method and magnetic order. The moduli are Hill's means for a dense polycrystal at 0 K. They say how a perfect crystal gives at first, and nothing of when it yields or breaks. Our DFT code, VASP or ABINIT gives the forces and stresses, and our own scripts fit the constants to them. Outside our DFT code they also relax the atoms, and they correct VASP's stress for its cutoff."}, "notes": ["Our DFT code strained the relaxed crystal, in PBE."], "values": {"bulk_modulus_in_GPa": 21, "shear_modulus_in_GPa": 10, "Young's_modulus_in_GPa": 25}, "structure": {"cell": {"a": 6.119}, "sites": [["Cs", "4a", 0, 0, 0], ["F", "4b", 0.5, 0.5, 0.5]], "relaxed_in": "PBE", "starting_structure": "a measured one from the Crystallography Open Database"}, "notes_on_the_results": {"notes": ["Elastic constants in GPa (atoms relaxed under strains of about 1%): C₁₁ = 37.4, C₁₂ = 12.5, C₄₄ = 8.0.", "A polycrystal, by Hill's mean: bulk modulus 20.8 GPa, shear modulus 9.5 GPa, Young's modulus 24.8 GPa, Poisson's ratio 0.30."]}, "run_times": {"this_calculation": ["Our DFT code, PBE relaxation in a fixed cell for the elastic constants, 2 runs (2 atoms, 7×7×7 k-mesh, 1 step): 4 to 5 s each on 4 vCPUs (Intel Xeon)."]}}